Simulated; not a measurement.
{"series": "Responses to fields and strains: GaN with n Be on cation sites and n Sn on cation sites, in a cell of 48 formula units, stress-free", "what_changes": "the number n", "about": "These values are gathered from the members' own records, and the series may have further members that aren't given here. A pair of members is compared in the methods that have both. The methods disagree on it if two put it in opposite orders, each by more than any stated margin, and it's otherwise too close to tell if one is within that margin. Signs are counted likewise. A percentage is null where the mean size is within the margin. Agreement between methods doesn't show that they're right.", "quantities": [{"quantity": "the wurtzite phase's static permittivity along c", "methods_and_checks": ["DFT, for one domain at 0 K, from structures that the learned potential PET-MAD proposed. Each functional has its own relaxations. Against measurements, the static permittivity of stress-free cells in r²SCAN+rVV10 had errors of +0 to +1% (2 values) in GaN."], "members": [{"member": "n = 0 (Ga48N48)", "r²SCAN+rVV10": 10.54, "r²SCAN": 10.63, "PBEsol": 11.19, "LDA": 10.7, "HSE06": 10.28}, {"member": "n = 2 (Ga44Be2Sn2N48)", "r²SCAN+rVV10": 10.82, "r²SCAN": 10.91, "PBEsol": 11.49, "LDA": 11.0, "HSE06": 10.53}, {"member": "n = 4 (Ga40Be4Sn4N48)", "r²SCAN+rVV10": 11.36, "r²SCAN": 11.46, "PBEsol": 12.11, "LDA": 11.59, "HSE06": 11.04}, {"member": "n = 6 (Ga36Be6Sn6N48)", "r²SCAN+rVV10": 11.73, "r²SCAN": 11.82, "PBEsol": 12.53, "LDA": 12.0, "HSE06": 11.35}, {"member": "n = 8 (Ga32Be8Sn8N48)", "r²SCAN+rVV10": 11.92, "r²SCAN": 12.02, "PBEsol": 12.74, "LDA": 12.21, "HSE06": 11.52}, {"member": "n = 12 (Ga24Be12Sn12N48)", "r²SCAN+rVV10": 12.79, "r²SCAN": 12.89, "PBEsol": 13.62, "LDA": 13.09, "HSE06": 12.32}], "agreement": {"margin": 0.05, "all methods": {"on_each_member's_sign": {"agree": 6, "disagree": 0}, "on_each_pair's_order": {"agree": 15, "disagree": 0}}, "r²SCAN against r²SCAN+rVV10": {"on_each_member's_sign": {"agree": 6, "disagree": 0}, "on_each_pair's_order": {"agree": 15, "disagree": 0}, "mean_difference": 0.095, "mean_absolute_difference_as_percent_of_the_mean_size": 0.8, "mean_absolute_difference_in_changes_between_members_as_percent_of_their_mean_size": 0.6}, "PBEsol against r²SCAN+rVV10": {"on_each_member's_sign": {"agree": 6, "disagree": 0}, "on_each_pair's_order": {"agree": 15, "disagree": 0}, "mean_difference": 0.753, "mean_absolute_difference_as_percent_of_the_mean_size": 6.5, "mean_absolute_difference_in_changes_between_members_as_percent_of_their_mean_size": 9.4}, "LDA against r²SCAN+rVV10": {"on_each_member's_sign": {"agree": 6, "disagree": 0}, "on_each_pair's_order": {"agree": 15, "disagree": 0}, "mean_difference": 0.238, "mean_absolute_difference_as_percent_of_the_mean_size": 2.1, "mean_absolute_difference_in_changes_between_members_as_percent_of_their_mean_size": 7.2}, "HSE06 against r²SCAN+rVV10": {"on_each_member's_sign": {"agree": 6, "disagree": 0}, "on_each_pair's_order": {"agree": 15, "disagree": 0}, "mean_difference": -0.353, "mean_absolute_difference_as_percent_of_the_mean_size": 3.1, "mean_absolute_difference_in_changes_between_members_as_percent_of_their_mean_size": 9.7}}}, {"quantity": "the wurtzite phase's e33, in C/m²", "methods_and_checks": ["DFT, for one domain at 0 K, from structures that the learned potential PET-MAD proposed. Each functional has its own relaxations. This quantity wasn't checked against measurements in GaN."], "members": [{"member": "n = 0 (Ga48N48)", "r²SCAN+rVV10": 0.79, "r²SCAN": 0.73, "PBEsol": 0.75, "LDA": 0.81, "HSE06": 0.77}, {"member": "n = 2 (Ga44Be2Sn2N48)", "r²SCAN+rVV10": 0.8, "r²SCAN": 0.73, "PBEsol": 0.76, "LDA": 0.82, "HSE06": 0.77}, {"member": "n = 4 (Ga40Be4Sn4N48)", "r²SCAN+rVV10": 0.82, "r²SCAN": 0.74, "PBEsol": 0.78, "LDA": 0.85, "HSE06": 0.78}, {"member": "n = 6 (Ga36Be6Sn6N48)", "r²SCAN+rVV10": 0.89, "r²SCAN": 0.81, "PBEsol": 0.86, "LDA": 0.94, "HSE06": 0.85}, {"member": "n = 8 (Ga32Be8Sn8N48)", "r²SCAN+rVV10": 0.88, "r²SCAN": 0.8, "PBEsol": 0.86, "LDA": 0.94, "HSE06": 0.84}, {"member": "n = 12 (Ga24Be12Sn12N48)", "r²SCAN+rVV10": 1.11, "r²SCAN": 1.03, "PBEsol": 1.06, "LDA": 1.15, "HSE06": 1.07}], "agreement": {"margin": 0.015, "all methods": {"on_each_member's_sign": {"agree": 6, "disagree": 0}, "on_each_pair's_order": {"agree": 11, "disagree": 0, "too_close_to_tell": 4}}, "r²SCAN against r²SCAN+rVV10": {"on_each_member's_sign": {"agree": 6, "disagree": 0}, "on_each_pair's_order": {"agree": 11, "disagree": 0, "too_close_to_tell": 4}, "mean_difference": -0.075, "mean_absolute_difference_as_percent_of_the_mean_size": 8.5, "mean_absolute_difference_in_changes_between_members_as_percent_of_their_mean_size": 6.7}, "PBEsol against r²SCAN+rVV10": {"on_each_member's_sign": {"agree": 6, "disagree": 0}, "on_each_pair's_order": {"agree": 13, "disagree": 0, "too_close_to_tell": 2}, "mean_difference": -0.0367, "mean_absolute_difference_as_percent_of_the_mean_size": 4.2, "mean_absolute_difference_in_changes_between_members_as_percent_of_their_mean_size": 9.3}, "LDA against r²SCAN+rVV10": {"on_each_member's_sign": {"agree": 6, "disagree": 0}, "on_each_pair's_order": {"agree": 13, "disagree": 0, "too_close_to_tell": 2}, "mean_difference": 0.0367, "mean_absolute_difference_as_percent_of_the_mean_size": 4.2, "mean_absolute_difference_in_changes_between_members_as_percent_of_their_mean_size": 15.5}, "HSE06 against r²SCAN+rVV10": {"on_each_member's_sign": {"agree": 6, "disagree": 0}, "on_each_pair's_order": {"agree": 11, "disagree": 0, "too_close_to_tell": 4}, "mean_difference": -0.035, "mean_absolute_difference_as_percent_of_the_mean_size": 4.0, "mean_absolute_difference_in_changes_between_members_as_percent_of_their_mean_size": 6.7}}}, {"quantity": "the wurtzite phase's d33 with its plane clamped, in pm/V", "methods_and_checks": ["DFT, for one domain at 0 K, from structures that the learned potential PET-MAD proposed. Each functional has its own relaxations. This quantity wasn't checked against measurements in GaN."], "members": [{"member": "n = 0 (Ga48N48)", "r²SCAN+rVV10": 1.96, "r²SCAN": 1.82, "PBEsol": 1.96, "LDA": 1.98, "HSE06": 1.92}, {"member": "n = 2 (Ga44Be2Sn2N48)", "r²SCAN+rVV10": 2.02, "r²SCAN": 1.87, "PBEsol": 2.03, "LDA": 2.06, "HSE06": 1.97}, {"member": "n = 4 (Ga40Be4Sn4N48)", "r²SCAN+rVV10": 2.15, "r²SCAN": 1.98, "PBEsol": 2.17, "LDA": 2.22, "HSE06": 2.07}, {"member": "n = 6 (Ga36Be6Sn6N48)", "r²SCAN+rVV10": 2.45, "r²SCAN": 2.26, "PBEsol": 2.49, "LDA": 2.54, "HSE06": 2.36}, {"member": "n = 8 (Ga32Be8Sn8N48)", "r²SCAN+rVV10": 2.46, "r²SCAN": 2.26, "PBEsol": 2.52, "LDA": 2.58, "HSE06": 2.35}, {"member": "n = 12 (Ga24Be12Sn12N48)", "r²SCAN+rVV10": 3.33, "r²SCAN": 3.13, "PBEsol": 3.3, "LDA": 3.36, "HSE06": 3.19}], "agreement": {"margin": 0.05, "all methods": {"on_each_member's_sign": {"agree": 6, "disagree": 0}, "on_each_pair's_order": {"agree": 13, "disagree": 0, "too_close_to_tell": 2}}, "r²SCAN against r²SCAN+rVV10": {"on_each_member's_sign": {"agree": 6, "disagree": 0}, "on_each_pair's_order": {"agree": 13, "disagree": 0, "too_close_to_tell": 2}, "mean_difference": -0.175, "mean_absolute_difference_as_percent_of_the_mean_size": 7.3, "mean_absolute_difference_in_changes_between_members_as_percent_of_their_mean_size": 5.5}, "PBEsol against r²SCAN+rVV10": {"on_each_member's_sign": {"agree": 6, "disagree": 0}, "on_each_pair's_order": {"agree": 14, "disagree": 0, "too_close_to_tell": 1}, "mean_difference": 0.0167, "mean_absolute_difference_as_percent_of_the_mean_size": 1.1, "mean_absolute_difference_in_changes_between_members_as_percent_of_their_mean_size": 6.8}, "LDA against r²SCAN+rVV10": {"on_each_member's_sign": {"agree": 6, "disagree": 0}, "on_each_pair's_order": {"agree": 14, "disagree": 0, "too_close_to_tell": 1}, "mean_difference": 0.0617, "mean_absolute_difference_as_percent_of_the_mean_size": 2.6, "mean_absolute_difference_in_changes_between_members_as_percent_of_their_mean_size": 8.4}, "HSE06 against r²SCAN+rVV10": {"on_each_member's_sign": {"agree": 6, "disagree": 0}, "on_each_pair's_order": {"agree": 13, "disagree": 0, "too_close_to_tell": 2}, "mean_difference": -0.085, "mean_absolute_difference_as_percent_of_the_mean_size": 3.5, "mean_absolute_difference_in_changes_between_members_as_percent_of_their_mean_size": 8.1}}}, {"quantity": "the wurtzite phase's thickness coupling kt², in %", "methods_and_checks": ["DFT, for one domain at 0 K, from structures that the learned potential PET-MAD proposed. Each functional has its own relaxations. This quantity wasn't checked against measurements in GaN."], "members": [{"member": "n = 0 (Ga48N48)", "r²SCAN+rVV10": 1.6, "r²SCAN": 1.4, "PBEsol": 1.5, "LDA": 1.7, "HSE06": 1.6}, {"member": "n = 2 (Ga44Be2Sn2N48)", "r²SCAN+rVV10": 1.6, "r²SCAN": 1.4, "PBEsol": 1.5, "LDA": 1.7, "HSE06": 1.6}, {"member": "n = 4 (Ga40Be4Sn4N48)", "r²SCAN+rVV10": 1.7, "r²SCAN": 1.4, "PBEsol": 1.6, "LDA": 1.8, "HSE06": 1.6}, {"member": "n = 6 (Ga36Be6Sn6N48)", "r²SCAN+rVV10": 2.1, "r²SCAN": 1.7, "PBEsol": 1.9, "LDA": 2.2, "HSE06": 2.0}, {"member": "n = 8 (Ga32Be8Sn8N48)", "r²SCAN+rVV10": 2.0, "r²SCAN": 1.7, "PBEsol": 1.9, "LDA": 2.2, "HSE06": 1.9}, {"member": "n = 12 (Ga24Be12Sn12N48)", "r²SCAN+rVV10": 3.2, "r²SCAN": 2.8, "PBEsol": 2.8, "LDA": 3.2, "HSE06": 3.0}], "agreement": {"margin": 0.15, "all methods": {"on_each_member's_sign": {"agree": 6, "disagree": 0}, "on_each_pair's_order": {"agree": 11, "disagree": 0, "too_close_to_tell": 4}}, "r²SCAN against r²SCAN+rVV10": {"on_each_member's_sign": {"agree": 6, "disagree": 0}, "on_each_pair's_order": {"agree": 11, "disagree": 0, "too_close_to_tell": 4}, "mean_difference": -0.3, "mean_absolute_difference_as_percent_of_the_mean_size": 14.8, "mean_absolute_difference_in_changes_between_members_as_percent_of_their_mean_size": 16.3}, "PBEsol against r²SCAN+rVV10": {"on_each_member's_sign": {"agree": 6, "disagree": 0}, "on_each_pair's_order": {"agree": 11, "disagree": 0, "too_close_to_tell": 4}, "mean_difference": -0.167, "mean_absolute_difference_as_percent_of_the_mean_size": 8.2, "mean_absolute_difference_in_changes_between_members_as_percent_of_their_mean_size": 18.4}, "LDA against r²SCAN+rVV10": {"on_each_member's_sign": {"agree": 6, "disagree": 0}, "on_each_pair's_order": {"agree": 11, "disagree": 0, "too_close_to_tell": 4}, "mean_difference": 0.1, "mean_absolute_difference_as_percent_of_the_mean_size": 4.9, "mean_absolute_difference_in_changes_between_members_as_percent_of_their_mean_size": 10.2}, "HSE06 against r²SCAN+rVV10": {"on_each_member's_sign": {"agree": 6, "disagree": 0}, "on_each_pair's_order": {"agree": 11, "disagree": 0, "too_close_to_tell": 4}, "mean_difference": -0.0833, "mean_absolute_difference_as_percent_of_the_mean_size": 4.1, "mean_absolute_difference_in_changes_between_members_as_percent_of_their_mean_size": 13.3}}}, {"quantity": "the wurtzite phase's C33, in GPa", "methods_and_checks": ["DFT, for one domain at 0 K, from structures that the learned potential PET-MAD proposed. Each functional has its own relaxations. Against measurements, the stiffness of stress-free cells in r²SCAN+rVV10 had errors of −2 to +5% (5 values) in GaN."], "members": [{"member": "n = 0 (Ga48N48)", "r²SCAN+rVV10": 404.0, "r²SCAN": 399.0, "PBEsol": 382.0, "LDA": 409.0, "HSE06": 401.0}, {"member": "n = 2 (Ga44Be2Sn2N48)", "r²SCAN+rVV10": 395.0, "r²SCAN": 390.0, "PBEsol": 374.0, "LDA": 400.0, "HSE06": 393.0}, {"member": "n = 4 (Ga40Be4Sn4N48)", "r²SCAN+rVV10": 380.0, "r²SCAN": 375.0, "PBEsol": 360.0, "LDA": 385.0, "HSE06": 377.0}, {"member": "n = 6 (Ga36Be6Sn6N48)", "r²SCAN+rVV10": 364.0, "r²SCAN": 359.0, "PBEsol": 346.0, "LDA": 370.0, "HSE06": 362.0}, {"member": "n = 8 (Ga32Be8Sn8N48)", "r²SCAN+rVV10": 359.0, "r²SCAN": 354.0, "PBEsol": 342.0, "LDA": 365.0, "HSE06": 357.0}, {"member": "n = 12 (Ga24Be12Sn12N48)", "r²SCAN+rVV10": 334.0, "r²SCAN": 329.0, "PBEsol": 322.0, "LDA": 342.0, "HSE06": 334.0}], "agreement": {"margin": 1.5, "all methods": {"on_each_member's_sign": {"agree": 6, "disagree": 0}, "on_each_pair's_order": {"agree": 15, "disagree": 0}}, "r²SCAN against r²SCAN+rVV10": {"on_each_member's_sign": {"agree": 6, "disagree": 0}, "on_each_pair's_order": {"agree": 15, "disagree": 0}, "mean_difference": -5.0, "mean_absolute_difference_as_percent_of_the_mean_size": 1.3, "mean_absolute_difference_in_changes_between_members_as_percent_of_their_mean_size": 0.0}, "PBEsol against r²SCAN+rVV10": {"on_each_member's_sign": {"agree": 6, "disagree": 0}, "on_each_pair's_order": {"agree": 15, "disagree": 0}, "mean_difference": -18.3, "mean_absolute_difference_as_percent_of_the_mean_size": 4.9, "mean_absolute_difference_in_changes_between_members_as_percent_of_their_mean_size": 13.5}, "LDA against r²SCAN+rVV10": {"on_each_member's_sign": {"agree": 6, "disagree": 0}, "on_each_pair's_order": {"agree": 15, "disagree": 0}, "mean_difference": 5.83, "mean_absolute_difference_as_percent_of_the_mean_size": 1.6, "mean_absolute_difference_in_changes_between_members_as_percent_of_their_mean_size": 4.0}, "HSE06 against r²SCAN+rVV10": {"on_each_member's_sign": {"agree": 6, "disagree": 0}, "on_each_pair's_order": {"agree": 15, "disagree": 0}, "mean_difference": -2.0, "mean_absolute_difference_as_percent_of_the_mean_size": 0.5, "mean_absolute_difference_in_changes_between_members_as_percent_of_their_mean_size": 3.8}}}]}